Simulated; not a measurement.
{"formula": "Cs2SeBr2F4", "space_group": "I4/mmm", "property": "spin–orbit splittings at the band edges", "method": {"name": "r²SCAN with spin–orbit coupling", "program": "dft", "known_error": "In our tests on 11 semiconductors with no atom heavier than tellurium, r²SCAN's split-off energies were typically 5% under the measured ones (in Carrier and Wei, arXiv:cond-mat/0403409), while its gaps are usually too narrow, and its spin splittings have had only one test against measurement (Sakano et al., arXiv:1205.3005)."}, "notes": ["The bands, and so the gap, were made self-consistent with spin–orbit coupling, with no atom moved.", "The crystal has an inversion, which with time reversal keeps every level twofold, so no band's spins are split.", "Coordinates of k are in the reciprocal axes of the conventional cell.", "The remaining notes are on the crystal's structure and ground state.", "The gap of a halide in r²SCAN+rVV10 is typically 25 to 35% too narrow, by our tests."], "values": {"r²SCAN_gap_without_the_coupling_eV": 1.84, "r²SCAN_gap_with_the_coupling_eV": 1.82, "valence_top_at": "zone-boundary point k = (0.5, 0, 0.5)", "conduction_bottom_at": "zone-boundary point k = (0.5, 0, 0.5)", "valence_spin_splitting_meV": 0, "valence_spin_splitting_coefficient_α_eV_Å": 0, "conduction_spin_splitting_meV": 0, "conduction_spin_splitting_coefficient_α_eV_Å": 0}, "structure": {"cell": {"a": 7.13, "c": 8.501}, "sites": [["Cs", "4d", 0, 0.5, 0.25], ["Se", "2a", 0, 0, 0], ["Br", "4e", 0, 0, 0.3068], ["F", "8h", 0.1921, 0.1921, 0]], "relaxed_in": "r²SCAN+rVV10", "starting_structure": "a calculated one from the Alexandria database"}, "ground_state": {"method": "r²SCAN+rVV10", "program": "dft", "energy_above_hull_meV_per_atom": 46, "magnetic_order": "none"}, "notes_on_the_results": {"notes": ["Without the coupling, neither edge is a threefold level that lies clear of the other bands, so no split-off energy is given."]}, "run_times": {"this_property": ["r²SCAN single point, 2 runs (9 atoms): 9 s (75 k-points) and 11 s (192 k-points) on 4 vCPUs (Intel Xeon).", "r²SCAN single point with band energies, 2 runs (9 atoms, 75 k-points): 8 s (bands at 5 k-points) and 18 s (bands at 37 k-points) on 4 vCPUs (Intel Xeon).", "r²SCAN+SOC single point with band energies (9 atoms, 75 k-points, with a search for the band edges over many further k-points): 13 min on 16 vCPUs (Intel Xeon).", "Together these used 3.6 vCPU-hours."]}}